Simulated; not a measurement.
{"formula": "SrMg2Ti2O7", "space_group": "Imm2", "property": "spin–orbit splittings at the band edges", "method": {"name": "r²SCAN with spin–orbit coupling", "program": "dft", "known_error": "In our tests on 11 semiconductors with no atom heavier than tellurium, r²SCAN's split-off energies were typically 5% under the measured ones (in Carrier and Wei, arXiv:cond-mat/0403409), while its gaps are usually too narrow, and its spin splittings have had only one test against measurement (Sakano et al., arXiv:1205.3005)."}, "notes": ["The bands, and so the gap, were made self-consistent with spin–orbit coupling, with no atom moved.", "Coordinates of k are in the reciprocal axes of the conventional cell.", "The remaining notes are on the crystal's structure and ground state.", "The gap in r²SCAN is typically 20 to 30% too narrow, by our tests."], "values": {"r²SCAN_gap_without_the_coupling_eV": 2.62, "r²SCAN_gap_with_the_coupling_eV": 2.62, "valence_top_at": "near k = (0.5, 0.04, 0.5)", "conduction_bottom_at": "zone-boundary point k = (0, 1, 0)", "valence_spin_splitting_meV": 0, "valence_spin_splitting_coefficient_α_eV_Å": "under 0.05", "conduction_spin_splitting_meV": 0, "conduction_spin_splitting_coefficient_α_eV_Å": "under 0.05"}, "structure": {"cell": {"a": 3.959, "b": 16.518, "c": 4.071}, "sites": [["Sr", "2a", 0, 0, 0], ["Mg", "4d", 0, 0.2502, 0.4616], ["Ti", "4d", 0, 0.3859, 1.0019], ["O", "2b", 0, 0.5, 0.9427], ["O", "4d", 0, 0.1177, 0.459], ["O", "4d", 0, 0.2671, 0.9584], ["O", "4d", 0, 0.3834, 0.4473]], "relaxed_in": "r²SCAN", "starting_structure": "a calculated one from the Alexandria database"}, "ground_state": {"method": "r²SCAN", "program": "dft", "energy_above_hull_meV_per_atom": 39, "magnetic_order": "none"}, "notes_on_the_results": {"notes": ["Without the coupling, neither edge is a threefold level that lies clear of the other bands, so no split-off energy is given.", "Spins at the valence edge: the band's two branches lie within 1 meV of each other. Near the zone-boundary point k = (0.5, 0, 0.5) they have no splitting that is linear in k, or one with a coefficient under 0.05 eV Å.", "Spins at the conduction edge: the band's two branches lie within 1 meV of each other. Near the zone-boundary point k = (0, 1, 0) they have no splitting that is linear in k, or one with a coefficient under 0.05 eV Å. The fit gives about 0.024, which is too small to be resolved here."]}, "run_times": {"this_property": ["r²SCAN+SOC single point with band energies (12 atoms, 64 k-points, with a search for the band edges over many further k-points): 24 s on 16 vCPUs (AMD EPYC)."]}}